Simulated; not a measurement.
{"formula": "TaSe2", "space_group": "P6_3/mmc", "property": "magnetic moments under pressure", "method": {"name": "r²SCAN+rVV10, from cells of slightly less and more volume with the shape and atoms relaxed, at 0 K", "program": "dft", "known_error": "In our tests of r²SCAN on three strongly magnetic metals, the net moment's fall with pressure was within 12% of the measured one in two of them, but three times too small in YFe₂, and in 29 crystals whose d ln m/d ln V was 1 or more, another meta-GGA found no magnetic order in half, and typically differed by a factor of two in the rest."}, "notes": ["Its molecules, chains or layers are only weakly bound to one another, so the modulus, and any slope per GPa, is rough.", "The values leave out spin–orbit coupling.", "The remaining notes are on the crystal's structure and ground state.", "The magnetic orders were compared without spin–orbit coupling, which is strong on Ta, and can change which is lowest.", "r²SCAN+rVV10 can give a metal moments that are too large, or that the real one lacks, and can choose the wrong order."], "structure": {"cell": {"a": 3.47, "c": 25.371}, "sites": [["Ta", "2a", 0, 0, 0], ["Ta", "2b", 0, 0, 0.25], ["Se", "4f", "1/3", "2/3", 0.0646], ["Se", "4f", "1/3", "2/3", 0.6848]], "relaxed_in": "r²SCAN+rVV10", "starting_structure": "a calculated one from the Materials Project"}, "values": {"log_moment_slope_with_log_volume": 2.27, "hydrostatic_bulk_modulus_GPa": 35.6}, "measured": ["Measured on TaSe2 (phase not stated): bulk modulus 44 GPa."], "ground_state": {"method": "r²SCAN+rVV10", "program": "dft", "energy_above_hull_meV_per_atom": 9, "magnetic_order": "antiferromagnetic"}, "notes_on_the_results": {"notes": ["With 2% less and more volume (steps of 0.02 in ln V), and the shape and atoms relaxed, in the same magnetic order, the pressure changes by +0.79 and −0.63 GPa, which is a bulk modulus of 35.6 GPa. Each 1% of volume changes a by 0.13% and c by 0.74%.", "The integral of the spin density's size, which is 0.10 μB per atom, changes by −5.05% when squeezed and by +4.02% when stretched, so d ln m/d ln V is 2.27.", "The remaining notes are on the crystal's structure and ground state.", "The crystal lies 9 meV per atom above another structure of this formula, a measured one (COD 2310532) in space group P6_3/mmc too but with its atoms arranged differently."]}, "run_times": {"this_property": ["r²SCAN+rVV10 relaxation in a fixed cell, 8 runs (48 atoms, 84 k-points, spin-polarised): from 4.1 min (3 steps) to 5.5 min (5 steps) on 16 vCPUs (AMD EPYC), summing to 41 min."]}}